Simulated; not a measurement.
{"film": "amorphous In–Ga oxide (In:Ga = 2:1)", "defect": "one added H", "method": "Plane-wave PAW DFT in VASP 6.6.1, with the potentials In_d, Ga_d_GW, Zn, O and H, at 450 eV, in a periodic amorphous cell of about 72 metal atoms, made self-consistent at the one k-point (¼, ¼, ¼). Each run begins with a rough one in PBEsol, which in a charged cell gives a BRMIX warning, as it starts from neutral atoms. Every run is a single point at a structure that r²SCAN relaxed in our DFT code, in a cell that a learned potential had quenched. A defect's structure is a minimum from a search about one site. It needn't be the lowest there, nor its charge the stable one. The cell has one defect for about 100 O, and a uniform background cancels any charge. Its O are matched to the perfect film's by the least movement, which also names any vacant site, and a distance from the defect is from the nearest of that site and its H. r²SCAN and LAK are meta-GGAs, and HSE06 is a screened hybrid. A shift is a core electron's binding energy, as XPS sees it, less its element's mean in the perfect cell. An initial-state shift has no hole, and is that of the depth of r²SCAN's 1s level, for the metals too. A shift with the hole comes from the cost in total energy of taking an electron from one atom's O 1s, In 3d, Ga 2p or Zn 2p shell and out of the cell, while the valence electrons relax, without spin, and the atoms and the other core electrons are held. That cost less the 1s level's depth is set against its mean over eight O, or two atoms of that metal, drawn at random from the perfect cell, and the difference is added to the initial-state shift. A defect's cell is aligned with the perfect one on the levels of the half of the atoms that lie furthest from the defect. The atoms described are any hydroxyl's O, the nearest metal to any H on metal and, where electrons are trapped, the nearby metal or pair of metals whose spheres gain most s electrons in r²SCAN. Beside an H, those must also match the metals that hold the electrons in our DFT code. If that leaves no O or no metal, the most changed one is added, which is that within 4 Å whose 1s level the defect moves most, up or down. In, Ga and Zn count as bonded to O within 2.65, 2.35 and 2.5 Å, and to H within 2.45, 2.2 and 2.25, and H to O within 1.3.", "film's_making": "The film is modelled by 8 cubic, periodic and stoichiometric cells of 180 atoms, with no surface and no hydrogen of their own. A learned potential cooled each from a melt, at 10 K/ps from 1,900 to 700 K, at no pressure. r²SCAN relaxed the cells to zero pressure, though a cube keeps a shear stress of about 1 GPa, and aged them: it put a vacancy (neutral, and +2) or a proton at each O, or a hydride beside each metal atom, relaxed, undid that and relaxed again, and kept any form that was over 0.04 eV lower with no O–O or metal–metal bond. A wider search can still find lower ones. A sputtered or ALD film isn't made so, and its structure may differ.", "known_errors": "An initial-state shift can have the wrong sign beside a defect: in our first 450 or so defects, r²SCAN's hole added 0.4 to 1.0 eV at a hydroxyl, and took 0.3 to 1.0 eV from a metal with trapped electrons, 0.2 ± 0.1 from a hydride's metal and 0.1 ± 0.2 from an O beside a vacancy. Beside a charged defect that was alone, with no free carriers, the shifts would be roughly 0.2 eV higher for each positive charge and lower for each negative one, which can be 100% of them, and that isn't added. The few drawn atoms leave the zero of the shifts with a hole unsure by about 0.04 eV, or 8% of a shift of 0.5 eV. In five defects' cells, a cutoff of 600 eV or four k-points moved r²SCAN's shifts by at most 0.01 eV, or 2% of their mean size. Between gases, such shifts were within about 5% of those of PySCF with all electrons, though each metal had only two or three gases. No larger cell was tried, and no second code has repeated a film.", "lab_check": "Against hydroxyls' measured O 1s shifts in eight crystalline hydroxides and oxyhydroxides, r²SCAN's were 14% (0.16 eV) off on average, mostly too small, which passes our bar of 25%. LAK's and HSE06's were 12% off. In amorphous InGaZnO₄, ZnGa₂O₄ and ZnAl₂O₄, seven separations of O 1s from a metal's line, less the same in that metal's own oxide, were 92% (0.23 eV) off in r²SCAN, which misses that bar, though the sources themselves scatter by 0.1 to 0.3 eV. The shifts of metal–metal bonds in GaSe and InSe had the right sign and were 33% too small, but are too few for a test. No shift at a vacancy or a hydride was checked.", "series": "XPS shifts: added H atoms in amorphous In–Ga oxide (In:Ga = 2:1)", "cell": {"name": "cell 3, site 81", "atoms_with_no_defect": "In48 Ga24 O108", "side_Å": 13.19, "film's_density_g/cm³": 6.44}, "charge": "+1", "hydrogen_is": "a hydroxyl", "atoms_within_4_Å_of_the_defect_or_described_below,_by_their_numbers_in_this_cell,_xyz_in_Å": "H 180: 0.00 0.00 0.00; O 171: 0.91 0.17 0.29; O 89: 0.33 -0.59 -2.20; O 130: -1.55 1.11 1.31; In 7: 1.92 -1.20 -0.81; In 43: 0.35 1.90 1.47; O 134: -0.45 2.42 -0.72; O 81: -0.50 -2.68 0.29; O 103: 0.09 -0.75 2.64; In 0: 0.35 1.43 -2.58; Ga 54: 0.40 -2.40 1.90; Ga 69: -1.71 -0.20 2.62; Ga 58: -2.32 -2.45 0.18; In 31: -2.56 2.29 -0.24; O 179: -2.88 -1.28 1.52; Ga 64: -1.06 -1.48 -3.11; O 87: -2.41 -2.22 -1.65; O 88: 2.24 -2.45 1.59; O 158: 2.40 2.42 1.41; O 102: 3.81 0.05 0.65; O 109: 3.42 -0.27 -1.90; O 178: -3.82 0.54 -0.76; O 120: 2.01 -3.19 -1.31", "atoms": [{"line": "O 1s of atom 171", "is": "a hydroxyl's O", "neighbours_(and_how_many_O_each_metal_has)": "In at 2.03 Å (4 O), In at 2.17 Å (6 O); H at 0.969 Å", "from_the_defect_Å": 0.97, "in_the_perfect_film": "Ga at 1.89 Å (4 O), In at 2.11 Å (5 O), In at 2.21 Å (6 O), In at 2.41 Å (6 O)", "moved_from_there_Å": 1.04, "initial-state_shift_in_r²SCAN_eV": 0.2, "of_which_the_change_from_the_perfect_film_eV": 0.05, "shift_with_the_hole_eV": {"r²SCAN": 1.14, "LAK": 1.27, "HSE06": 1.16}}, {"line": "In 3d of atom 43", "is": "the most changed metal within 4 Å", "neighbours": "O at 2.06, 2.11, 2.17, 2.18, 2.36 and 2.39 Å; nearest metal Ga at 3.16 Å", "from_the_defect_Å": 2.43, "in_the_perfect_film": "O at 2.09, 2.17, 2.21, 2.24, 2.36 and 2.52 Å; nearest metal Ga at 3.18 Å", "moved_from_there_Å": 0.3, "initial-state_shift_in_r²SCAN_eV": -0.19, "of_which_the_change_from_the_perfect_film_eV": -0.41, "shift_with_the_hole_eV": {"r²SCAN": -0.22, "LAK": -0.2, "HSE06": -0.22}}], "other_atoms_within_4_Å": {"columns": "the atom (and its neighbours), its distance from the defect in Å, its initial-state shift in r²SCAN, and the change in that from the perfect film, in eV", "rows": ["O 89 (In2Ga) 2.30 -0.24 0.02", "O 130 (In2Ga) 2.32 -0.82 -0.12", "In 7 (4 O, was 5 O) 2.41 0.35 -0.17", "O 134 (In3Ga) 2.57 -0.26 0.03", "O 81 (InGa2, was In2Ga2) 2.75 0.46 -0.39", "O 103 (InGa2) 2.75 0.02 -0.31", "In 0 (5 O, was 6 O) 2.97 0.15 0.11", "Ga 54 (4 O) 3.08 0.16 -0.13", "Ga 69 (5 O) 3.13 -0.25 -0.17", "Ga 58 (4 O) 3.38 0.22 -0.28", "In 31 (6 O) 3.44 -0.24 -0.12", "O 179 (Ga3) 3.50 0.78 -0.12", "Ga 64 (6 O) 3.61 -0.19 0.11", "O 87 (Ga3) 3.67 0.41 -0.01", "O 88 (In2Ga) 3.68 0.59 0.16", "O 158 (In2Ga) 3.69 -0.02 0.03", "O 102 (InGa2) 3.87 0.38 0.30", "O 109 (InGa2) 3.92 0.15 0.28", "O 178 (In2Ga) 3.93 -0.42 -0.02", "O 120 (In4) 4.00 0.31 -0.03"]}, "initial-state_shifts_in_r²SCAN_of_the_cell's_107_O_other_than_a_hydroxyl's": {"mean_change_from_the_perfect_film_of_the_13_within_4_Å_eV": -0.01, "greatest_eV": {"here": 0.96, "at_the_same_sites_in_the_perfect_film": 1.18}, "number_over_+0.8_eV": {"here": 3, "at_the_same_sites_in_the_perfect_film": 4}}, "rough_addition_to_the_shifts_beside_the_defect_if_it_were_alone,_with_no_background_or_free_carriers,_as_a_point_charge_in_the_film's_calculated_static_permittivity_eV": 0.17, "mean_seconds_for_one_hole_on_16_vCPUs,_with_the_last_two_starting_from_r²SCAN's_orbitals": {"the start in PBEsol": 370, "r²SCAN": 571, "LAK": 799, "HSE06": 3306}, "run_times": ["r²SCAN ground state, with core levels and field gradients, in VASP, 2 runs (180 to 181 atoms): 665 to 1,109 s each on 16 vCPUs (AMD EPYC).", "single points with a core hole in r²SCAN, then LAK, then HSE06, in VASP, 2 runs (181 atoms): 4,918 to 5,179 s each on 16 vCPUs (AMD EPYC).", "LAK ground state, with core levels and field gradients, in VASP (181 atoms): 829 s on 16 vCPUs (AMD EPYC).", "HSE06 ground state, with core levels and field gradients, in VASP (181 atoms): 3,656 s on 16 vCPUs (AMD EPYC)."]}